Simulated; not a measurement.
{"fragment": "Ru(cod)(CO)3", "formula": "RuC11H12O3", "covered_by": "NH*, 12 in the cell, or 7.5 a nm²", "abbreviations": {"cod": "1,5-cyclooctadiene, C8H12"}, "face": "Ru(0001)", "about": "Part of a network of reactions for the thermal atomic layer deposition of Ru on itself. The slab was cut from the crystal at rev-vdW-DF2's lattice (a = 2.711, c = 4.276 Å), and is 6.4 Å thick, with its lowest 50% of atoms held. In rev-vdW-DF2's tests of this slab with Cl, CO and an adatom, a finer k-mesh than the energies' moved an energy of adsorption by up to 0.01 eV (0.5%), a wider cell (where the site was the same) by 0.01 eV (0.6%), and more held layers by 0.07 eV (3.3%), where the percentages are of those energies' mean size.", "method": "Plane-wave PAW DFT in our DFT code. rev-vdW-DF2 made the structures and vibrations, from starts that learned potentials proposed, and r²SCAN+rVV10, optB88-vdW and RPBE are single points on those structures. optB88-vdW is close kin to rev-vdW-DF2, so their agreement shows little. RPBE has no dispersion, so it binds large fragments too weakly, to the slab and to each other. A star marks what is adsorbed. Energies are electronic, with no zero-point energy unless they say so. PET-MAD ran with D3 dispersion. The slab is Ru100, with its lowest 50 atoms held, in a cell of 1.59 nm² by 27.5 Å, with a dipole correction. Its k-mesh is 2×2 shifted for structures and 3×3 shifted for energies, which are extrapolated from a Gaussian smearing of 0.2 eV. Each energy had a search for lower electronic states. rev-vdW-DF2's also tested for a magnet, and the other methods have spin only where it found one. In a bond or a structure the slab's atoms are marked (s) and the layer's (l), and z is from the slab's highest atom under the layer alone. Atoms count as bonded within 1.22 times the sum of their covalent radii plus 0.1 Å, and hollows of different stacking aren't told apart. Wavenumbers are with the slab held still, so by the reduced mass the stretch of a bond to one of its atoms is too low, by up to about half where that atom is much the lighter. The layer is held still too, so the stretch of a heavy atom's bond to one of its light atoms can be several times too low. The layer's copies are spectators, and whatever the equation names is added to them. Every structure has that same count, which stay whole on the slab but are arranged anew, and its energy is taken against the layer alone, as its own search arranged it, which needn't be the lowest way. What is added can squeeze the spectators into the rest of a small cell, which can cost more than on a wide face at this coverage. Only a metal atom that is added, bare or in a complex, may bond to spectators, and not if one of its ligands is their like. Any other bond to one counts as another species, and so as another step. Whether such a layer would form, or last at a process's temperature, isn't tested here.", "the_layer_alone_in_rev-vdW-DF2": {"copies_by_their_bonds": {"N to 3 Ru": 12}}, "known_errors": ["Against 9 binding energies of H, O and small molecules on Ru, Rh and Ir, derived from measurements, the mean absolute error was 0.33 eV (29% of the mean size) in rev-vdW-DF2, 0.49 (43%) in r²SCAN+rVV10, 0.33 (29%) in optB88-vdW and 0.29 (25%) in RPBE. In rev-vdW-DF2, all of them were too strong. RPBE's error is mostly that of NH₃ and two alkanes, which it binds too weakly or not at all. In rev-vdW-DF2, 7 differences between them of over 0.2 eV (0.61 on average) were 25% off, and 100% had the right sign. So rev-vdW-DF2 missed our pass mark (0.2 eV and 25%, with differences under 50% off and 85% right in sign). Trends between faces are barely tested. No measured case had a halogen, a precursor or a large ligand, or was on Mo or a compound.", "In all 26 whole reactions that were checked against tabulated enthalpies (of metal halides, carbonyls and RuO₄), all four methods put the way from the gaseous precursor to the film too far uphill, by a mean 1.6 to 1.9 eV a molecule (47% to 57% of the mean size). Their spread doesn't show this error, and how it's shared among the steps is unknown.", "That check is of clean faces. Among spectators only two values were checked, water's binding among O on Ru and CO's barrier to burning among O on Rh (with 0.44 of a layer, against the measured 0.5), and the mean absolute error was 0.18 eV (20% of the mean size) in rev-vdW-DF2, 0.33 (37%) in r²SCAN+rVV10, 0.18 (21%) in optB88-vdW and 0.27 (30%) in RPBE. These are too few for a pass.", "A lower arrangement may exist. A fragment that is no step's reactant has seldom had such a start.", "Of 161 random states and tops on covered faces, a search twice as long from another seed found one lower by over 0.1 eV for 29 (18%), by 1.12 eV at most, and only a higher one for 25. It found one for 1 of the 2 that had none.", "In 14 random cases with no spin in the narrower cells, VASP's r²SCAN+rVV10 gave the saddles' heights over their two ends within 0.008 eV of this program's on average (1.0% of their mean size), and 0.04 eV at worst."], "search": "The learned potential PET-MAD relaxed 56 starts, and then 64 changes to the lowest. The starts brought the free molecule down onto the layer or into a hole in it, or took its poses from the clean face, so a lower form may lie behind a barrier. Some were set aside, as it broke up (6 starts); two spectators came within bonding distance (1 start). Another learned potential relaxed the lowest again. DFT relaxed 5 of the proposed structures. The given state is from one that was taken from the path of a step.", "reaction": "Ru(cod)(CO)3(g) → Ru(cod)(CO)3*", "its_energy_eV": {"covered": {"rev-vdW-DF2": -3.17, "r²SCAN+rVV10": -3.9, "optB88-vdW": -2.95, "RPBE": 0.14, "range": "4.04 eV, 159% of their mean size (0.95 eV without RPBE)", "signs": "differ, but only by RPBE's"}, "clean": {"rev-vdW-DF2": -4.11, "r²SCAN+rVV10": -4.78, "optB88-vdW": -3.94, "RPBE": -1.34}}, "rise_from_the_clean_face_eV": {"rev-vdW-DF2": 0.94, "r²SCAN+rVV10": 0.89, "optB88-vdW": 0.98, "RPBE": 1.47, "range": "0.58 eV, 54% of their mean size (0.09 eV without RPBE)", "signs": "agree"}, "entrance": "PET-MAD pressed the molecule through the layer onto the slab and lifted it off in several ways, and DFT relaxed only the highest point of the lowest one or two, with the height of its centre held and springs that keep its bonds from stretching far, which can raise it. A point whose layer then moved by over 0.8 Å is passed over, so the easiest way in may be lower. It lay 3.4 Å from the slab, and at -0.47 eV against the free molecule in rev-vdW-DF2. So no clear barrier over the gas was seen, but the potential may hide one further in.", "in_rev-vdW-DF2": {"bonded": "Ru to 3 Ru; C to 3 Ru (×3); O to 1 Ru (×2)", "bonded_on_the_clean_face": "Ru to 2 Ru; C to 3 Ru (×2); C to 2 Ru; O to 1 Ru", "bonds_to_the_slab_Å": {"Ru1–Ru(s)": [2.75, 2.76, 2.82], "C22–Ru(s)": [2.04, 2.06, 2.22], "C24–Ru(s)": [2.14, 2.19, 2.28], "O25–Ru(s)": [2.23], "C26–Ru(s)": [2.17, 2.27, 2.28], "O27–Ru(s)": [2.21]}, "own_bonds_Å": {"Ru1–C2": 2.26, "Ru1–C4": 2.24, "C2–C4": 1.41, "C4–C6": 1.52, "C6–C9": 1.54, "Ru1–C12": 2.19, "C9–C12": 1.51, "Ru1–C14": 2.22, "C12–C14": 1.42, "C14–C16": 1.52, "C2–C19": 1.51, "C16–C19": 1.54, "Ru1–C22": 2.52, "C22–O23": 1.24, "Ru1–C24": 2.05, "C24–O25": 1.25, "Ru1–C26": 1.96, "C26–O27": 1.25}, "bader_charge_e": -1.59, "bader_charges_e": {"Ru1": 0.64, "C2": -0.12, "C4": -0.11, "C6": 0.06, "C9": 0.06, "C12": -0.09, "C14": -0.12, "C16": 0.06, "C19": 0.05, "C22": 0.44, "O23": -1.09, "C24": 0.39, "O25": -1.09, "C26": 0.43, "O27": -1.1}, "work_function_eV": {"the_layer_alone": 3.21, "with_it": 3.42}, "wavenumbers_cm-1": "53 66 87 103 121 138 165 167 178 194 207 220 239 257 279 295 306 314 329 364 369 396 409 426 436 442 467 482 500 504 553 559 679 688 779 788 815 832 847 853 877 960 971 973 988 999 1058 1081 1143 1165 1176 1202 1216 1229 1281 1286 1318 1319 1353 1355 1406 1411 1421 1424 1436 1445 1461 1463 1470 2871 2880 2939 2946 2950 2964 2976 2984 3015 3021 3052 3054", "to_the_nearest_spectators_Å": ["H5–H(l) 2.09", "H3–H(l) 2.45", "C22–N(l) 2.72"], "structure_Å": "Ru1 0.00 0.00 2.27; C2 -0.85 -1.75 3.43; H3 -1.15 -2.47 2.67; C4 -1.68 -0.63 3.60; H5 -2.56 -0.57 2.95; C6 -1.80 0.18 4.89; H7 -2.85 0.49 5.01; H8 -1.57 -0.47 5.75; C9 -0.89 1.42 4.88; H10 -0.64 1.73 5.91; H11 -1.45 2.26 4.42; C12 0.37 1.20 4.07; H13 0.88 2.12 3.78; C14 1.18 0.04 4.15; H15 2.22 0.16 3.83; C16 0.94 -1.11 5.11; H17 0.45 -0.74 6.03; H18 1.91 -1.51 5.43; C19 0.11 -2.25 4.48; H20 -0.44 -2.81 5.26; H21 0.81 -2.96 4.01; C22 1.40 -1.87 1.33; O23 2.18 -2.36 2.15; C24 1.57 1.09 1.53; O25 2.52 1.73 2.03; C26 -1.45 1.14 1.58; O27 -2.43 1.78 2.03; Ru(s) -1.31 -0.37 -0.12; Ru(s) 1.46 -0.36 -0.04; Ru(s) 0.04 1.90 0.19; Ru(s) 0.07 -2.72 0.00; Ru(s) 2.82 -2.74 -0.14; Ru(s) 2.80 2.00 -0.16; Ru(s) -2.66 1.92 -0.16; H(l) -3.99 -1.92 2.22; H(l) -2.75 -4.28 2.20; N(l) 0.20 -4.31 1.22"}, "doubts": ["Some of these results are doubtful; see the notes after them."], "notes_on_the_results": {"doubts": ["On PET-MAD 6 of 56 starts of Ru(cod)(CO)3* broke up, so it may split where it reaches the slab, as most of those starts put it in a ready hole in the layer. Its state is only the lowest that stayed whole.", "Ru(cod)(CO)3* on the clean face has a ligand that touches its Ru only by another atom than the usual C, which is 2.65 Å away.", "Ru(cod)(CO)3* on the clean face has a ligand that touches its Ru only by another atom than the usual C, which is 2.76 Å away."]}, "run_times": ["a search for a fragment's layers with the learned potential PET-MAD (162 atoms): 2,599 s on 16 vCPUs (AMD EPYC).", "anneals by molecular dynamics, and relaxations with a learned potential, and not DFT (124 atoms): 93 s on one shared H100.", "relaxations with a learned potential, and not DFT, 2 runs (124 to 151 atoms): 1 s each on one shared H100.", "rev-vdW-DF2 relaxation of a slab in our DFT code, 9 runs (124 to 151 atoms): 105 to 1,390 s each on 16 vCPUs (AMD EPYC, Intel Xeon).", "rev-vdW-DF2 single point on a slab in our DFT code, with a search for lower electronic states, 4 runs (124 atoms): 66 to 900 s each on 16 vCPUs (AMD EPYC).", "a search for a fragment's poses with the learned potential PET-MAD (127 atoms): 1,693 s on 16 vCPUs (Intel Xeon).", "a search for a fragment's poses among spectators with the learned potential PET-MAD (151 atoms): 1,841 s on 16 vCPUs (AMD EPYC).", "r²SCAN+rVV10 single point on a slab in our DFT code, with a search for lower electronic states, 4 runs (124 to 151 atoms): 358 to 686 s each on 16 vCPUs (AMD EPYC).", "optB88-vdW single point on a slab in our DFT code, with a search for lower electronic states, 4 runs (124 to 151 atoms): 111 to 249 s each on 16 vCPUs (AMD EPYC).", "RPBE single point on a slab in our DFT code, with a search for lower electronic states, 4 runs (124 to 151 atoms): 78 to 483 s each on 16 vCPUs (AMD EPYC, Intel Xeon).", "a run of our DFT code that needed more memory, 3 runs (124 to 151 atoms): 273 to 522 s each on 16 vCPUs (AMD EPYC, Intel Xeon).", "rev-vdW-DF2 single point on a slab in our DFT code, with a search for lower electronic states, 3 runs (124 to 151 atoms): 556 to 683 s each on 32 vCPUs (AMD EPYC, Intel Xeon).", "rev-vdW-DF2 force constants of an adsorbate by finite differences in our DFT code, 5 runs (151 atoms): 1,154 to 2,390 s each on 16 vCPUs (AMD EPYC, Intel Xeon).", "rev-vdW-DF2 relaxation with a molecule's height held in our DFT code, with the learned potential PET-MAD choosing the steps, 2 runs (151 atoms): 418 to 1,110 s each on 16 vCPUs (AMD EPYC)."]}